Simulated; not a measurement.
{"formula": "Cs2VF4", "space_group": "I4/mmm", "property": "relaxed structure and formation energy", "method": {"name": "r²SCAN+U (U = 1 eV on V)", "program": "dft", "known_error": "On oxides and halides with a U in our tests, it missed measured formation enthalpies by 0.03 eV per atom and volumes by 1% on average. Its competing phases and elements may have used any of our builds. Put on one zero, their energies agreed within 0.13 meV per atom in nine of ten, but about one magnetic run in fifty ended in another state."}, "notes": ["A learned potential took the relaxation's first steps, and DFT finished it. No distortion of lower symmetry was looked for, except any that an order of spins or orbitals brings, so the crystal may be unstable against one.", "The hull is built from a list of measured and predicted phases of these elements, in the same method. Most of those were relaxed by a learned potential and then loosely by DFT, which in a few left the potential's cell as it was.", "The energies of the metals with a U, and of O₂, F₂ and Cl₂, each have a shift that is fitted to measured formation enthalpies.", "In our tests on fluorides of Cr and Co, the method favoured the metal's higher valence by about 0.2 eV per metal atom, which bears on the energy above the hull.", "A label such as F1 counts that element's sites, in the structure's order.", "The formation energy is relative to bcc Cs, V's fitted energy and F₂'s fitted energy.", "Its gap is called direct or indirect in the zone of the magnetic cell, which is twice as large as the crystal's primitive cell and folds its bands.", "In our tests on five chlorides and bromides, the gap in r²SCAN with a U was up to 1.5 eV too narrow. We have tested no fluoride, whose gap may be several eV too narrow.", "r²SCAN+U can choose the wrong magnetic order, or give one to a crystal that really has none."], "structure": {"cell": {"a": 4.27, "c": 14.757}, "sites": [["Cs", "4e", 0, 0, 0.3514], ["V", "2a", 0, 0, 0], ["F", "4c", 0, 0.5, 0], ["F", "4e", 0, 0, 0.1411]], "relaxed_in": "r²SCAN+U (U = 1 eV on V)", "before_relaxation": {"source": "a calculated one from the Alexandria database", "space_group": "I4/mmm", "cell": {"a": 4.349, "c": 14.965}, "sites": [["Cs", "4e", 0, 0, 0.3518], ["V", "2a", 0, 0, 0], ["F", "4c", 0, 0.5, 0], ["F", "4e", 0, 0, 0.1424]]}}, "values": {"formation_energy_eV_per_atom": -3.024, "energy_above_hull_meV_per_atom": 0, "band_gap_eV": 2.89, "gap_is_direct": false, "least_direct_gap_eV": 2.92, "density_g_per_cm3": 4.85, "volume_Å3_per_atom": 19.22, "magnetic_order": "antiferromagnetic", "kind_of_order_is_decided_in_this_method": true, "net_moment_μB_per_formula_unit": 0.0, "dimensions_of_bonding": 3, "is_polar": false, "nearest_neighbours_Å": {"V–F": 2.08, "Cs–F": 3.02}, "neighbours": {"Cs": "9 F (4 at 3.02, 4 at 3.06 and 1 at 3.10 Å)", "V": "6 F (2 at 2.08 and 4 at 2.13 Å) [VF₆ octahedron]", "F1": "2 V at 2.13 Å (180° apart) and 4 Cs at 3.06 Å", "F2": "1 V at 2.08 Å and 5 Cs (4 at 3.02 and 1 at 3.10 Å)"}, "shortest_distances_of_other_pairs_Å": {"Cs–V": 3.73}, "lowest_mixture_of_other_formulas": [{"formula": "Cs3V2F7", "space_group": "I4/mmm", "share_of_atoms": 0.857, "formation_energy_eV_per_atom": -3.031, "structure_is_by_analogy": true}, {"formula": "CsF", "space_group": "Fm-3m", "share_of_atoms": 0.143, "formation_energy_eV_per_atom": -2.867, "structure_is_from": "the Materials Project"}], "energy_above_that_mixture_meV_per_atom": -16}, "notes_on_the_results": {"notes": ["Through its 6 F, V shares corners with 4 V (V–F–V 180°). That count leaves out Cs.", "Learned potentials relaxed some other structures of this formula and put them higher, and DFT didn't calculate them. The nearest are in space groups P4_122, Pbam and Imma, and are estimated to lie about 95, 115 and 140 meV per atom higher.", "The relaxed crystal is itself among the listed phases, one built by analogy with a form of Cs₂MnF₄.", "Occupations of the d shells' natural orbitals, out of 1 for each spin, with U = 1 eV on V: V, majority 1.00, 0.99 × 2, 0.12, 0.10 and minority 0.10, 0.08, 0.04 × 2, 0.03."]}, "run_times": {"relaxation_and_ground_state": ["The learned potential PET-OMat, first guess at the structure, which DFT may not use (7 atoms): 9 s on 4 vCPUs (AMD EPYC).", "r²SCAN+U single point, 7 runs (spin-polarised): from 4 s (7 atoms, 64 k-points) to 8 s (7 atoms, 288 k-points) on 4 vCPUs (AMD EPYC), summing to 43 s.", "r²SCAN+U single point (14 atoms, 144 k-points, spin-polarised): 9 s on 16 vCPUs (AMD EPYC).", "r²SCAN+U relaxation (7 atoms, 64 k-points, spin-polarised, 5 steps): 16 s on 4 vCPUs (Intel Xeon).", "r²SCAN+U single point (7 atoms, 64 k-points, light settings): 5 s on 4 vCPUs (Intel Xeon).", "r²SCAN+U single point with band energies, 2 runs (14 atoms, 144 k-points, spin-polarised): 11 s (bands at 28 k-points) and 20 s (bands at 64 k-points) on 16 vCPUs (Intel Xeon).", "Together these used 16 vCPU-minutes."]}}